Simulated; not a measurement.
{"formula": "Zn2SnO4", "space_group": "Cmmm", "property": "dielectric response", "method": {"name": "r²SCAN perturbation theory, at 0 K", "program": "dft", "known_error": "In our tests against measurements, in r²SCAN, electronic permittivities of main-group and closed-shell compounds were typically 4% too high (65 crystals), and static ones under 20 were 4% off (85, mostly measured at room temperature)."}, "notes": ["In our tests on crystals that have gaps under 1.5 eV and no Pb or Bi, the electronic permittivity was up to 40% off.", "The indices and the reflectance, at normal incidence, hold well below the gap and above the vibrations, and the polarisability is by Clausius and Mossotti's relation. A single permittivity is a mean over directions, and the single index and the reflectance follow from the mean electronic permittivity. The principal indices are listed lowest first, and the birefringence is their spread.", "Tensors have x along a and y in the plane of a and b, and a Born tensor is that of the atom at its site's listed position, with a row for each direction of the field. An element's sites are numbered in the structure's order.", "The listed frequencies are harmonic, at Γ and transverse, with each degenerate set given once. Stability away from Γ wasn't calculated.", "The values leave out spin–orbit coupling.", "The remaining notes are on the crystal's structure and ground state.", "The gap of an oxide of Zn, Cd, In or tetravalent Sn in r²SCAN is often half the real one."], "caution": "Some of these results are doubtful; see the notes after them.", "structure": {"cell": {"a": 5.701, "b": 8.912, "c": 3.222}, "sites": [["Zn", "4i", 0, 0.163, 0], ["Sn", "2c", 0.5, 0, 0.5], ["O", "4g", 0.2533, 0, 0], ["O", "4j", 0, 0.2759, 0.5]], "relaxed_in": "r²SCAN", "starting_structure": "a guess, made by putting other elements into another crystal's structure, and relaxing or resizing it with learned potentials"}, "values": {"static_permittivity": 19.9, "electronic_permittivity": 4.32, "ionic_permittivity": 15.6, "refractive_index": 2.08, "principal_refractive_indices": [2.05, 2.087, 2.101], "birefringence": 0.051, "reflectance_below_the_gap": 0.123, "electronic_polarisability_Å3_per_formula_unit": 10.3, "static_permittivity_tensor": [[41.0, 0, 0], [0, 8.98, 0], [0, 0, 9.87]], "electronic_permittivity_tensor": [[4.2, 0, 0], [0, 4.41, 0], [0, 0, 4.36]], "born_charges_e": [{"site": "Zn", "mean": 2.21, "tensor": [[2.2, 0, 0], [0, 2.31, 0], [0, 0, 2.13]]}, {"site": "Sn", "mean": 3.97, "tensor": [[3.53, 0, 0], [0, 3.92, 0], [0, 0, 4.45]]}, {"site": "O1", "mean": -2.24, "tensor": [[-2.63, 0, 0], [0, -1.87, 0], [0, 0, -2.2]]}, {"site": "O2", "mean": -1.96, "tensor": [[-1.33, 0, 0], [0, -2.4, 0], [0, 0, -2.15]]}], "infrared_active_frequencies_cm-1": [93, 138, 243, 259, 387, 402, 411, 575, 659], "permittivity_that_each_adds": [11.2, 0.14, 0.02, 0.19, 1.47, 1.11, 1.01, 0.23, 0.23], "other_optical_frequencies_cm-1": [75, 119, 242, 276, 366, 426, 505, 557, 660], "highest_polar_longitudinal_frequency_cm-1": 733}, "measured": ["Measured on Zn2SnO4 (Fd-3m): electronic permittivity 4.13 (film, optical reflectance).", "Measured on Zn2SnO4 (Fd-3m): electronic permittivity 4.06 (film, optical reflectance).", "Measured on Zn2SnO4 (inverse spinel, Fd-3m): highest zone-centre phonon 667 cm⁻¹ (ceramic, 300 K, Raman spectroscopy).", "Measured on Zn2SnO4 (Fd-3m): refractive index 2."], "ground_state": {"method": "r²SCAN", "program": "dft", "energy_above_hull_meV_per_atom": 51, "magnetic_order": "none"}, "notes_on_the_results": {"notes": ["The least direct gap is only 1.45 eV in r²SCAN, whose gaps are usually too narrow, so the electronic permittivity and the figures that follow from it may be too large. In our tests r²SCAN's ε∞ was 7% above measurement in GaAs, but 29% in Cu₂O, whose band edge has d states.", "Of the 15.6 that the ions add to the mean permittivity, 11.2 comes from the vibration at 93 cm⁻¹ (kinetic energy 71% O and 28% Zn) and 1.47 from that at 387 cm⁻¹ (84% O and 11% Sn). The polar vibrations' mean frequency, weighted by what each adds and taken over inverse squares, is 108 cm⁻¹.", "The lowest optical vibration's kinetic energy is 84% Zn and 16% O, and the highest one's 100% O.", "The structure's symmetry forbids piezoelectricity.", "The remaining notes are on the crystal's structure and ground state.", "Another structure of this formula, one from the Materials Project in space group Imma, lies 32 meV per atom below the crystal."]}, "run_times": {"this_property": ["r²SCAN DFPT Γ-point phonons, permittivity and Born charges with their ground state (7 atoms, 288 k-points, further k-points of its own for the field's response): 37 s on 16 vCPUs (AMD EPYC)."]}}